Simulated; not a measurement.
{"formula": "ZnInGaO4", "space_group": "R3m", "property": "point defect", "of": {"defect": "Cr on Zn's site"}, "method": {"name": "r²SCAN supercell at one k-point, searched from several starting structures in PBEsol, corrected for its size, and set against HSE06's band edges, with the energies of the states that are stable or nearly so from a larger supercell of 175 atoms", "program": "VASP 6.6.1, with our DFT code for the band edges and the permittivity, and pydefect 0.10.1 for the correction", "known_error": "Twenty-nine levels of Ti to Cu, nearly all in tetrahedral semiconductors, were 0.2 eV from measured ones on average, but both in gaps of over 3.5 eV were 0.8 too high; formation energies were 0.5 eV off for Schottky and Frenkel pairs, nearly all in halides, and a like calculation of neutral oxygen vacancies was 0.8 eV off; those tests had no larger supercell. This method failed a later check on 3d metals on a host atom's site, though it would have passed without the cases in Ge. It missed 8 of 35 measured levels, and we allowed at most a fifth. With each missed one put at a band edge, it was off by 19% of the gap on average, and a guess of mid-gap by 23%. That leaves out 10 more, which it hadn't been run for. Of the 19 in hosts other than Ge it missed 1, and was off by 10%, against that guess's 24%."}, "notes": ["Charges from +4 to 0 were calculated, in a supercell of 63 atoms whose images lie 9.9 Å apart. There, at one mean-value k-point, away from Γ, VASP relaxed 30 defect structures with PBEsol, and then, with r²SCAN, the best at each charge that the defect held. A relaxation stops, often at its first step in the second functional, once it is predicted to gain under 4 meV more in the first or 8 meV in the second, and that gain is counted. One that runs out of steps may have up to 50 meV left. The size correction (after Kumagai and Oba) uses a static permittivity of 9.4 to 13.0 by axis.", "The remaining notes are on the crystal's structure and ground state.", "The gap of an oxide of Zn, Cd, In or tetravalent Sn in r²SCAN is often half the real one."], "caution": "Some of these results are doubtful; see the notes after them.", "structure": {"cell": {"a": 3.311, "c": 25.764}, "sites": [["Zn", "3a", 0, 0, 0], ["In", "3a", 0, 0, 0.2157], ["Ga", "3a", 0, 0, 0.4316], ["O", "3a", 0, 0, 0.0977], ["O", "3a", 0, 0, 0.3553], ["O", "3a", 0, 0, 0.5074], ["O", "3a", 0, 0, 0.9235]], "relaxed_in": "r²SCAN", "starting_structure": "a calculated one from the Materials Project"}, "values": {"host_band_gap_eV": 3.01, "stable_charges": null, "transition_levels": [{"charges": "+4/+3", "above_valence_band_eV": null, "below_conduction_band_eV": null}, {"charges": "+3/+2", "above_valence_band_eV": 0.71, "below_conduction_band_eV": 2.29}, {"charges": "+2/+1", "above_valence_band_eV": 2.31, "below_conduction_band_eV": 0.69}, {"charges": "+1/0", "above_valence_band_eV": null, "below_conduction_band_eV": null}], "formation_energy_with_fermi_level_at_valence_band_top_eV": {"+4": null, "+3": -4.79, "+2": -4.07, "+1": -1.76, "0": null}, "formation_energy_with_fermi_level_in_mid_gap_eV": -1.06, "growth_for_these_energies": {"favours_the_defect": "most", "chemical_potentials_from_elements_at_0_K_eV": {"Cr": -1.74, "Zn": -0.21}, "in_equilibrium_with": ["the phases into which the crystal would decompose, in its place", "solid In₂O₃ from the Materials Project", "solid ZnO from the Materials Project", "solid InO from Alexandria", "solid ZnCr₂O₄ from the Materials Project"]}, "unpaired_electrons": {"+4": 0, "+3": 1, "+2": 2, "+1": 3}, "capture_of_a_carrier": {"charge_before": 3, "captures": "electron", "zero_phonon_line_eV": 2.29, "relaxation_energy_eV": 0.91, "mean_phonon_energy_meV": 75, "huang_rhys_factor": 12.2, "classical_barrier_to_nonradiative_capture_eV": 0.53, "emission_peak_if_radiative_eV": 1.39, "emission_width_at_300_K_eV": 0.65}}, "ground_state": {"method": "r²SCAN", "program": "our DFT code", "energy_above_hull_meV_per_atom": 22, "magnetic_order": "none"}, "notes_on_the_results": {"notes": ["Aligned by the mean electrostatic potential, HSE06's valence-band top lies 0.96 eV below r²SCAN's, and its conduction-band bottom 0.29 eV above r²SCAN's, whose gap is 1.76 eV with the supercell's settings. Unless it is said below, a deep level stays put while those edges move, so its depth changes by that edge's shift.", "With r²SCAN, VASP also relaxed the states that are stable or nearly so in a larger supercell, of 175 atoms whose images lie 12.8 Å apart, and corrected them likewise. That changed their energies by −0.16 eV at +3, −0.05 eV at +2 and 0.00 eV at +1. The results include those changes, while the structures, the relaxation that follows a capture and the energy of any state that wasn't run there are the first cell's. Counting from the valence-band top, the first cell alone gave (+4/+3) at 0.32 eV; (+3/+2) at 0.61 eV; (+2/+1) at 2.26 eV; (+1/0) not settled. Not all of that is settled. A still larger cell might move (+3/+2) by up to as much again, either way.", "Not every state passed its checks in the larger supercell: at a charge of +4, not every run there finished and came to rest. So that cell gives no settled energy at a charge of +4. Any figure for that charge is only rough, and takes its change from the nearest states that passed, as −0.16 eV at +4. That leaves the list of stable charges and the level (+4/+3) unsettled.", "The level (+1/0) isn't given: a further electron may well be held like the one before it, but this method can't show how deeply. It isn't known whether the defect can turn negative.", "At a charge of +4, it has 4 O at 1.66 to 1.70 Å, where Zn had 4 O at 1.99 Å. At a charge of +3, with one unpaired electron and 88% of the atoms' spin on one Cr, it has 4 O at 1.70 to 1.79 Å, where Zn had 4 O at 1.99 Å. At a charge of +2, with two unpaired electrons and 93% of the atoms' spin on one Cr, it has 5 O at 1.80 to 2.15 Å, where Zn had 4 O at 1.99 Å. At a charge of +1, with three unpaired electrons and 95% of the atoms' spin on one Cr, it has 5 O at 1.92 to 2.12 Å, where Zn had 4 O at 1.99 Å.", "These energies put the crystal 22 meV per atom above its competing phases of other formulas, which is within the functional's error, so it is taken as level with them, which narrows the chemical potentials' range or fixes them.", "At a charge of +3 the defect can capture an electron from the conduction-band bottom, which frees 2.29 eV. The atoms then move, and give 0.91 eV to phonons, so the emission peaks at 1.39 eV. Of that relaxation, 0.26 eV is the correction for the cell's size, mostly for the ions' polarisation beyond it. The motion and its forces are only those within the cell. By the forces that set off that motion, the phonons' mean energy is 75 meV, and so the Huang–Rhys factor is 12. That makes the band 0.61 eV wide at half its height in the cold, and 0.65 eV at 300 K. The two states' parabolas cross 0.53 eV up, which is the classical barrier to capture without light. Any error in HSE06's gap passes into these energies. Stiff modes rule the phonons' mean energy, so the Huang–Rhys factor is a lower bound. This isn't the light of a transition within Cr's own d or f shells, which wasn't calculated. In our tests in GaN, this method's emission peaks were 0.15 to 0.9 eV too low.", "At a charge of +2 at least one starting structure didn't settle, or rearranged the whole cell, and is left out. Where Cr has a partly filled d or f shell, its levels are less sure, since r²SCAN misplaces such a shell.", "This method gives each carrier all of its band edge's move from r²SCAN to HSE06, or none of it, though a carrier may really take a part. Carriers that several atoms near the defect share, or that spread widely only in the larger supercell, are given none, which may leave the calculated state too low at a charge of +4 and +3. So the energy at a charge of +4 turns on that, and isn't settled. That leaves the same results unsettled.", "These further numbers aren't settled. A state at a charge of 0 isn't counted, since some of the charge is in a band. If it is counted, then by r²SCAN's own states, at +4, +3, +2, +1 and 0, (+1/0) lies 0.76 eV inside the conduction band. A carrier in a wide orbital is counted from its band edge there, and moves with it from r²SCAN to HSE06. The energy of so spread an electron depends on the cell. At its one k-point, the perfect crystal's lowest empty level lies 0.97 eV above the conduction-band bottom.", "These numbers aren't settled, and are only for information. The charges that came out stable are +4, +3, +2, +1 and 0. With the Fermi level at the valence-band top, the formation energy came out at −5.11 eV at a charge of +4 and 1.22 eV or less at 0. A bound isn't a run's energy, but that of the next charge with a weakly bound carrier added. Counted from the valence-band top, the runs put the level (+4/+3) at 0.32 eV.", "O₂ is taken as no richer than at 1000 K and 1 bar, and all else is at 0 K. With the Fermi level less than 2.04 eV above the valence-band top its energy is below zero, so it would form until it had pushed the Fermi level back.", "The size correction reaches 3.5 eV in the first supercell, so the energy at a charge of +4 and +3 is less sure. The level (+3/+2) lies inside r²SCAN's own valence band, and would leave the gap if it moved with that edge to HSE06's. By this method, the last hole at a charge of +4 is bound hardly more deeply, if at all, than one that traps itself in the perfect crystal, which gains perhaps 0.25 eV with its self-interaction avoided. So it may belong or pass to the host, and that charge may not be stable. Only the nearest neighbours are listed, so longer bonds may be left out. HSE06 often makes so wide a gap too narrow, by a few tenths of an eV or, in the widest, by over 2 eV, so levels may lie further from one edge or both than is given, and one just inside the true gap may be missed. The edges' error also passes into the formation energies of charged states, and of those with a shallow or localised carrier."]}, "run_times": {"this_property": ["Our DFT code, r²SCAN single point (7 atoms, 121 k-points): 4 s on 4 vCPUs (AMD EPYC).", "Our DFT code, HSE06 single point with band energies (7 atoms, 121 k-points, bands at 3 k-points): 31 s on 16 vCPUs (AMD EPYC).", "Our DFT code, r²SCAN single point with band energies (7 atoms, 432 k-points, bands at 4 k-points): 5 s on 4 vCPUs (AMD EPYC).", "Our DFT code, r²SCAN DFPT Γ-point phonons, permittivity and Born charges with their ground state (7 atoms, 256 k-points, further k-points of its own for the field's response): 15 s on 16 vCPUs (AMD EPYC).", "pydefect, finite-size charge corrections, 29 runs: 2 to 6 s each on 4 vCPUs (AMD EPYC), summing to 77 s.", "Its runs, timed or not, include those on the perfect crystal, and any on an element, but not those behind its hull of competing phases."]}}